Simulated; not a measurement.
{"formula": "Mg2As2O7", "space_group": "C2/m", "property": "elastic stiffness", "method": {"name": "r²SCAN, from the stresses under strains of about 1% with the atoms relaxed, at 0 K", "program": "dft", "known_error": "In our tests of r²SCAN on semiconductors and insulators without moments, the bulk modulus was typically 6% from the measured one (167 crystals), and the shear modulus 4%, mostly too high (57)."}, "notes": ["The constants are the independent ones, in Voigt's notation, with x along a and y in the plane of a and b.", "The first three moduli are a polycrystal's, as Hill's means of Reuss's and Voigt's bounds, and they give the sound speeds and the Debye temperature. The hydrostatic bulk modulus is a single crystal's, in the limit of zero pressure. The minimum conductivity is Cahill's estimate of what vibrations alone would carry in the same solid fully disordered, at high temperature, and isn't the crystal's.", "An elastically stable crystal can still have unstable vibrations.", "The remaining notes are on the crystal's structure and ground state.", "The gap in r²SCAN is typically 20 to 30% too narrow, by our tests."], "structure": {"cell": {"a": 6.564, "b": 8.528, "c": 4.773, "beta": 103.41}, "sites": [["Mg", "4g", 0, 0.3109, 0], ["As", "4i", 0.2344, 0, 0.4014], ["O", "2c", 0, 0, 0.5], ["O", "4i", 0.4025, 0, 0.7255], ["O", "8j", 0.2338, 0.1639, 0.2093]], "relaxed_in": "r²SCAN", "starting_structure": "a measured one from the Crystallography Open Database"}, "values": {"bulk_modulus_GPa": 116, "shear_modulus_GPa": 56.4, "young_modulus_GPa": 146, "poisson_ratio": 0.29, "elastically_stable": true, "elastic_constants_GPa": {"C11": 174, "C12": 71.6, "C13": 82.0, "C22": 174, "C23": 102, "C33": 213, "C44": 85.2, "C55": 58.1, "C66": 46.5, "C15": 17.9, "C25": 10.3, "C35": 4.8, "C46": -0.6}, "density_g_per_cm3": 3.97, "hydrostatic_bulk_modulus_GPa": 114, "bulk_modulus_bounds_GPa": [114, 119], "shear_modulus_bounds_GPa": [54.5, 58.3], "universal_anisotropy_index": 0.39, "bulk_over_shear_modulus": 2.06, "young_moduli_along_x_y_z_GPa": [130, 118, 141], "linear_compressibilities_along_x_y_z_per_TPa": [3.79, 3.3, 1.7], "longitudinal_sound_speed_km_per_s": 6.95, "transverse_sound_speed_km_per_s": 3.77, "mean_sound_speed_km_per_s": 4.21, "debye_temperature_K": 550, "minimum_lattice_thermal_conductivity_W_per_m_K": 1.6}, "measured": ["Measured: density 3.982 g/cm³ (thortveitite type, directly measured density).", "Measured: density 4.004 g/cm³ (thortveitite type, X-ray density)."], "ground_state": {"method": "r²SCAN", "program": "dft", "energy_above_hull_meV_per_atom": 0, "magnetic_order": "none"}, "run_times": {"this_property": ["r²SCAN relaxation in a fixed cell for the elastic constants, 9 runs (11 atoms, 144 k-points): from 6 s (1 step) to 38 s (6 steps) on 16 vCPUs, summing to 3.3 min."]}}